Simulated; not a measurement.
{"formula": "Hf5Fe4Zn", "space_group": "P4/mmm", "property": "Bader charges", "method": {"name": "r²SCAN, with Bader's analysis of the density", "program": "our DFT code", "known_error": "In our tests on over 100 crystals, our DFT code's and VASP's mean charges of an element differed by 0.01 e in the median, and by about 0.3 e at most, in perchlorates, where our DFT code's match a calculation with all the electrons."}, "notes": ["A Bader charge is not an oxidation state: in a salt it's usually smaller, and in an alloy it also counts how the atoms share the space.", "Our own script averages the atoms' charges, and gives any maximum of the density on a bond between two like atoms of a non-metal or metalloid to those atoms.", "Electrons between the atoms, as in an electride, count as an atom's unless the density has a maximum there.", "The values leave out spin–orbit coupling.", "The remaining notes are on the crystal's structure and ground state.", "r²SCAN puts the magnetic metals Cr, Fe and Co too low in energy beside many of their compounds, so one that has been made can seem unstable, most of all where that element is among its competing phases.", "r²SCAN can give a metal moments that are too large, or that the real one lacks, and can choose the wrong order."], "structure": {"cell": {"a": 3.173, "c": 15.88}, "sites": [["Hf", "1a", 0, 0, 0], ["Hf", "2g", 0, 0, 0.1948], ["Hf", "2g", 0, 0, 0.3893], ["Fe", "2h", 0.5, 0.5, 0.098], ["Fe", "2h", 0.5, 0.5, 0.2959], ["Zn", "1d", 0.5, 0.5, 0.5]], "relaxed_in": "r²SCAN", "starting_structure": "a calculated one from the Alexandria database"}, "values": {"mean_charges_e": {"Hf": 1.26, "Fe": -1.31, "Zn": -1.06}, "mean_basin_volumes_Å3": {"Hf": 14.4, "Fe": 17.3, "Zn": 18.6}}, "ground_state": {"method": "r²SCAN", "program": "our DFT code", "energy_above_hull_meV_per_atom": 59, "magnetic_order": "antiferromagnetic"}, "run_times": {"this_property": ["Our DFT code, r²SCAN single point with Bader charges (10 atoms, 576 k-points, spin-polarised): 2.1 min on 16 vCPUs (AMD EPYC)."]}}